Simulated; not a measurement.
{"formula": "CH4NaO7P2Sm", "space_group": "P2_1/c", "property": "band gap under pressure", "method": {"name": "r²SCAN+rVV10, from cells of slightly less and more volume with the shape and atoms relaxed, at 0 K", "program": "our DFT code", "known_error": "In our tests of r²SCAN on nine mostly stiff crystals without moments, the gap's dE/d ln V was on average 1.0 eV from the measured one and its dE/dP 7 meV per GPa, though a soft crystal's error per GPa can be many times that; none of those tests used our PAW files with 4f in the core."}, "notes": ["With 4f held in the core, the band edges are those of the other electrons, and the real crystal may have a 4f level between them.", "The remaining notes are on the crystal's structure and ground state.", "Sm is calculated as trivalent, with its 4f electrons held in the core, so their moment and levels are left out. Its PAW file is pslibrary's, regenerated with an added f projector that was set by agreement with VASP.", "Sm's empty 4f level may really lie below the conduction band, and narrow the gap.", "The gap in r²SCAN+rVV10 is usually too narrow, unless a real 4f level lies inside it."], "values": {"gap_slope_with_pressure_meV_per_GPa": 85.0, "gap_slope_with_log_volume_eV": -5.2, "least_direct_gap_slope_with_log_volume_eV": -5.13, "hydrostatic_bulk_modulus_GPa": 61.2}, "structure": {"cell": {"a": 6.662, "b": 14.883, "c": 6.66, "beta": 90.45}, "sites": [["Na", "4e", 0.1905, 0.0307, 0.135], ["Sm", "4e", 0.3258, 0.5969, 0.1052], ["H", "4e", -0.0032, 0.1955, 0.2498], ["H", "4e", 0.1443, 0.7095, 0.4353], ["H", "4e", 0.1843, 0.2074, 0.8935], ["H", "4e", 0.317, 0.2462, 0.6813], ["C", "4e", 0.291, 0.1879, 0.7772], ["P", "4e", 0.175, 0.0998, 0.6326], ["P", "4e", 0.4702, 0.6598, 0.6066], ["O", "4e", 0.0083, 0.6391, 0.9702], ["O", "4e", 0.0707, 0.6637, 0.3579], ["O", "4e", 0.1319, 0.0208, 0.7744], ["O", "4e", 0.3253, 0.0631, 0.4759], ["O", "4e", 0.3587, 0.598, 0.749], ["O", "4e", 0.3621, 0.7494, 0.5711], ["O", "4e", 0.4873, 0.113, 0.0937]], "relaxed_in": "r²SCAN+rVV10", "starting_structure": "a measured one from the Crystallography Open Database"}, "ground_state": {"method": "r²SCAN+rVV10", "program": "our DFT code", "energy_above_hull_meV_per_atom": 59, "band_gap_eV": 6.05, "magnetic_order_without_4f_moments": "none"}, "notes_on_the_results": {"notes": ["With 2% less and more volume (steps of 0.02 in ln V), and the shape and atoms relaxed, the pressure changes by +1.30 and −1.15 GPa, which is a bulk modulus of 61.2 GPa. Each 1% of volume changes a by 0.28%, b by 0.50% and c by 0.22%, and the angles too.", "The r²SCAN+rVV10 gap changes by +101 meV when squeezed and by −107 meV when stretched, so dE/d ln V is −5.20 eV and dE/dP is 85.0 meV per GPa.", "The least direct gap changes by +100 meV when squeezed and by −105 meV when stretched, so its dE/d ln V is −5.13 eV and its dE/dP is 83.9 meV per GPa."]}, "run_times": {"this_property": ["Our DFT code, r²SCAN+rVV10 relaxation in a fixed cell, 9 runs (64 atoms, 64 k-points): from 59 s (3 steps) to 2.9 min (9 steps) on 16 vCPUs, summing to 18 min.", "Our DFT code, r²SCAN+rVV10 single point with band energies, 3 runs (64 atoms, 16 k-points): from 23 s (bands at 40 k-points) to 28 s (bands at 39 k-points) on 16 vCPUs (AMD EPYC), summing to 76 s.", "Together these used 5.0 vCPU-hours."]}}